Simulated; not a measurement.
{"formula": "Mg5WRh6", "space_group": "Immm", "property": "relaxed structure and formation energy", "method": {"name": "r²SCAN", "program": "dft", "known_error": "On alloys and other crystals with few anions or none in our tests, it missed measured formation enthalpies by 0.05 eV per atom and volumes by 1.5% on average. Its competing phases and elements may have used any of our builds. Put on one zero, their energies agreed within 0.13 meV per atom in nine of ten, but about one magnetic run in fifty ended in another state."}, "notes": ["A learned potential took the relaxation's first steps, and DFT finished it. No distortion of lower symmetry was looked for, except any that an order of spins or orbitals brings, so the crystal may be unstable against one.", "The values with spin–orbit coupling rest on a further run, with no atom moved. All the others leave it out.", "The hull is built from a list of measured and predicted phases of these elements, in the same method. Most of those were relaxed by a learned potential and then loosely by DFT, which in a few left the potential's cell as it was.", "In our tests the cohesive energies of 22 transition metals missed by 0.4 eV per atom on average, and a compound carries its elements' errors in proportion.", "The states at the Fermi level are averaged over about 0.1 eV.", "A label such as Mg1 counts that element's sites, in the structure's order.", "The formation energy is relative to hcp Mg, bcc W and fcc Rh.", "Our list of phases has no other structure of this formula, so none was compared."], "structure": {"cell": {"a": 4.375, "b": 6.196, "c": 13.064}, "sites": [["Mg", "2a", 0, 0, 0], ["Mg", "4i", 0, 0, 0.3283], ["Mg", "4j", 0.5, 0, 0.1665], ["W", "2d", 0.5, 0, 0.5], ["Rh", "4h", 0, 0.2375, 0.5], ["Rh", "8l", 0, 0.2575, 0.1604]], "relaxed_in": "r²SCAN", "before_relaxation": {"source": "a guess, made by putting other elements into another crystal's structure, and relaxing or resizing it with learned potentials", "space_group": "Immm", "cell": {"a": 4.376, "b": 6.204, "c": 13.052}, "sites": [["Mg", "2a", 0, 0, 0], ["Mg", "4i", 0, 0, 0.3271], ["Mg", "4j", 0.5, 0, 0.1659], ["W", "2d", 0.5, 0, 0.5], ["Rh", "4h", 0, 0.2339, 0.5], ["Rh", "8l", 0, 0.2575, 0.1607]]}}, "values": {"formation_energy_eV_per_atom": -0.507, "energy_above_hull_meV_per_atom": 0, "cohesive_energy_eV_per_atom": 4.6, "band_gap_eV": 0.0, "states_at_fermi_level_per_eV_per_atom": 0.35, "unenhanced_sommerfeld_coefficient_mJ_per_K2_per_mol_of_atoms": 0.81, "density_g_per_cm3": 8.65, "volume_Å3_per_atom": 14.76, "magnetic_order": "none", "formation_energy_with_spin_orbit_eV_per_atom": -0.503, "band_gap_with_spin_orbit_eV": 0.0, "states_at_fermi_level_with_spin_orbit_per_eV_per_atom": 0.35, "dimensions_of_bonding": 3, "is_polar": false, "nearest_neighbours_Å": {"W–Rh": 2.58, "Mg–Rh": 2.63}, "neighbours": {"Mg1": "8 Rh (4 at 2.63 and 4 at 2.73 Å), 4 Mg at 3.08 Å and 2 W at 3.10 Å", "Mg2": "8 Rh (4 at 2.66, 2 at 2.68 and 2 at 2.71 Å) and 4 Mg (2 at 3.04 and 2 at 3.10 Å)", "Mg3": "8 Rh (4 at 2.71 and 4 at 2.72 Å) and 6 Mg (2 at 3.04, 2 at 3.08 and 2 at 3.10 Å)", "W": "8 Rh (4 at 2.58 and 4 at 2.64 Å) and 6 Mg (2 at 3.10 and 4 at 3.13 Å)", "Rh1": "2 W at 2.64 Å, 6 Mg (2 at 2.68, 2 at 2.72 and 2 at 2.73 Å) and 5 Rh (1 at 2.94 and 4 at 3.03 Å)", "Rh2": "1 W at 2.58 Å, 7 Mg at 2.63 to 2.72 Å and 3 Rh (1 at 3.01 and 2 at 3.03 Å)"}, "lowest_mixture_of_other_formulas": [{"formula": "Mg3WRh4", "space_group": "I4/mmm", "share_of_atoms": 0.667, "formation_energy_eV_per_atom": -0.467, "structure_is_by_analogy": true}, {"formula": "MgRh", "space_group": "Pm-3m", "share_of_atoms": 0.333, "formation_energy_eV_per_atom": -0.467, "structure_is_from": "the Materials Project"}], "energy_above_that_mixture_meV_per_atom": -40}, "notes_on_the_results": {"notes": ["The relaxed crystal is itself among the listed phases, one built by analogy with a form of Mg₅Rh₆As.", "No lower state came from starting with parallel spins."]}, "run_times": {"relaxation_and_ground_state": ["The learned potential PET-MAD, first guess at the structure, which DFT may not use (12 atoms): 15 s on 4 vCPUs (AMD EPYC).", "r²SCAN single point, 5 runs (12 atoms): from 10 s (200 k-points, light settings) to 25 s (480 k-points) on 4 vCPUs (AMD EPYC), summing to 86 s.", "r²SCAN relaxation, 2 runs (12 atoms): 9 s (192 k-points, 5 steps) and 24 s (480 k-points, 6 steps) on 16 vCPUs (AMD EPYC).", "r²SCAN single point with band energies (12 atoms, 243 k-points, bands at 220 k-points): 19 s on 16 vCPUs (AMD EPYC).", "r²SCAN single point with density of states (12 atoms, 135 k-points, 1,080-point k-mesh for the density of states): 11 s on 16 vCPUs (AMD EPYC).", "r²SCAN+SOC single point with density of states (12 atoms, 135 k-points, 1,080-point k-mesh for the density of states): 37 s on 16 vCPUs (AMD EPYC).", "Together these used 33 vCPU-minutes."]}}